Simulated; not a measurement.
{"step": "HCOO* → HCO* + O*", "face": "Ru(0001)", "about": "Part of a network of reactions for the thermal atomic layer deposition of Ru on itself. The slab was cut from the crystal at rev-vdW-DF2's lattice (a = 2.711, c = 4.276 Å), and is 6.4 Å thick, with its lowest 50% of atoms held. In rev-vdW-DF2's tests of this slab with Cl, CO and an adatom, a finer k-mesh than the energies' moved an energy of adsorption by up to 0.01 eV (0.5%), a wider cell (where the site was the same) by 0.01 eV (0.6%), and more held layers by 0.07 eV (3.3%), where the percentages are of those energies' mean size.", "method": "Plane-wave PAW DFT in our DFT code. rev-vdW-DF2 made the structures and vibrations, from starts that learned potentials proposed, and r²SCAN+rVV10, optB88-vdW and RPBE are single points on those structures. optB88-vdW is close kin to rev-vdW-DF2, so their agreement shows little, and RPBE has no dispersion, so it binds large fragments too weakly. A star marks what is adsorbed. Each fragment is alone in its cell on a clean face, where a film that grows is crowded and rough. Energies are electronic, with no zero-point energy unless they say so. The slab is Ru64, with its lowest 32 atoms held, in a cell of 1.02 nm² by 22.5 Å, with a dipole correction. Its k-mesh is 2×2 shifted for structures and 3×3 shifted for energies, which are extrapolated from a Gaussian smearing of 0.2 eV. Each energy had a search for lower electronic states. rev-vdW-DF2's also tested for a magnet, and the other methods have spin only where it found one. Wavenumbers are with the slab held still, so by the reduced mass the stretch of a bond to one of its atoms is too low, by up to about half where that atom is much the lighter. Reactants and products are each at their lowest found, and apart, from runs that aren't among those timed here. Atoms count as bonded within 1.22 times the sum of their covalent radii plus 0.1 Å, and hollows of different stacking aren't told apart.", "search": "The learned potential PET-MAD began 18 scans and 40 guesses with the bonds half made, and refined the lowest, which it also tried at 24 other places. Another learned potential climbed from 32 copies of the lowest tops. DFT tried 2 of the lowest paths, and a lower one may exist. Moves between sites and conformers are taken to be faster than the step. One calculator jumped between all these structures, which is the likely cause of any warning on its trajectory's energy.", "known_errors": ["Against 15 barriers of small molecules on Ru, Rh, Ir and NiAl, derived from measurements (three are those of functionals that match molecular beams, one of them RPBE), the mean absolute error was 0.41 eV (46% of the mean size) in rev-vdW-DF2, 0.50 (55%) in r²SCAN+rVV10, 0.35 (39%) in optB88-vdW and 0.16 (18%) in RPBE. On average rev-vdW-DF2 put the 7 from the gas 0.56 eV (77%) too low, the 5 splittings on the surface 0.29 eV (31%) too low and the 3 recombinations 0.28 eV (22%) too high. In rev-vdW-DF2, 29 differences between them of over 0.2 eV (0.87 on average) were 58% off, and 86% had the right sign. So rev-vdW-DF2 missed our pass mark (0.2 eV and 25%, with differences under 50% off and 85% right in sign). RPBE met it. Trends between faces are barely tested. No measured case had a halogen, a precursor or a large ligand, or was on Mo or a silicide.", "A random 162 steps were searched again on PET-MAD alone, about three times as hard and from another seed. In rev-vdW-DF2 its top was over 0.1 eV lower (about 14% of a typical barrier) in 24, and that much higher in 11. Only 10 of the lower ones were converged saddles that lead to the products, and those were at most 0.5 eV lower.", "As a test of the program alone, VASP made r²SCAN+rVV10 single points on the same structures for 1099 steps of smaller fragments without spin. Its barriers differed from our DFT code's by a mean 0.004 eV (0.6% of their mean size), and by at most 0.03."], "outcome": "The top is a saddle that was converged on DFT's forces, with a negative curvature along its mode. DFT relaxations from its two sides gave the structures before and after it. Those could stop at 0.05 eV/Å, so either may be a shelf and no true minimum.", "top_above_the_reactants_eV": {"rev-vdW-DF2": 0.9, "r²SCAN+rVV10": 0.94, "optB88-vdW": 0.96, "RPBE": 1.13, "range": "0.23 eV, 23% of their mean size (0.06 eV without RPBE)"}, "reaction_energy_eV": {"rev-vdW-DF2": -0.17, "r²SCAN+rVV10": -0.22, "optB88-vdW": -0.09, "RPBE": 0.13, "range": "0.35 eV, 230% of their mean size (0.13 eV without RPBE)", "signs": "differ, but only by RPBE's"}, "rates": {"about": "By transition-state theory, at kT/h over the highest in free energy of the top and the two sides, with no tunnelling, diffusion or count of equivalent paths. Where two fragments meet, a constant is per site, and is to be multiplied by both coverages. The adsorbate's atoms vibrate harmonically on a rigid slab, with imaginary modes and those under 50 cm⁻¹ raised to that, which understates the entropy of what is loosely bound.", "°C": [200, 300, 400], "forward": {"rev-vdW-DF2_zero_point_change_to_the_top_eV": -0.08, "rev-vdW-DF2_prefactor_over_the_top_at_300_°C_per_s": "1.8e+12", "log10_rate_constant_per_s": {"rev-vdW-DF2": [3.4, 5.0, 6.1], "r²SCAN+rVV10": [3.0, 4.7, 5.8], "optB88-vdW": [2.8, 4.5, 5.7], "RPBE": [1.0, 3.0, 4.4], "range": [2.4, 2.0, 1.7], "range_without_RPBE": [0.6, 0.5, 0.4]}}, "backward": {"rev-vdW-DF2_zero_point_change_to_the_top_eV": 0.01, "rev-vdW-DF2_prefactor_over_the_top_at_300_°C_per_s": "5.4e+12", "log10_rate_constant_per_s": {"rev-vdW-DF2": [1.3, 3.3, 4.7], "r²SCAN+rVV10": [0.2, 2.4, 4.0], "optB88-vdW": [1.4, 3.4, 4.8], "RPBE": [2.0, 3.9, 5.2], "range": [1.8, 1.5, 1.2], "range_without_RPBE": [1.2, 1.0, 0.8]}}}, "in_rev-vdW-DF2": {"apart": {"HCOO*": "O to 1 Ru (×2)", "HCO*": "C to 2 Ru; O to 2 Ru", "O*": "O to 3 Ru"}, "along_the_path": {"before": {"eV_against_the_top_on_the_structures_mesh": -0.92, "parting_C2–O4_Å": 1.27, "bonded": "O to 1 Ru (×2)"}, "top": {"eV_against_the_top_on_the_structures_mesh": 0.0, "parting_C2–O4_Å": 1.68, "bonded": "O to 1 Ru; C to 1 Ru; O to 3 Ru"}, "after": {"eV_against_the_top_on_the_structures_mesh": -0.99, "parting_C2–O4_Å": 2.95, "bonded": "O to 1 Ru; C to 2 Ru; O to 3 Ru"}}, "at_the_top": {"bonds_to_the_slab_Å": {"O1–Ru(s)": [2.13], "C2–Ru(s)": [2.08], "O4–Ru(s)": [2.07, 2.09, 2.23]}, "own_bonds_Å": {"O1–C2": 1.27, "C2–H3": 1.1, "C2–O4": 1.68}, "bader_charge_e": -0.98, "bader_charges_e": {"O1": -1.07, "C2": 0.84, "H3": 0.1, "O4": -0.84}, "work_function_eV": {"clean": 5.3, "with_it": 5.17}, "d_band_centre_of_the_bonded_atoms_when_clean_eV": -1.46, "largest_move_of_a_slab_atom_Å": 0.09, "wavenumbers_cm-1": "408i 148 200 301 349 425 478 565 923 1180 1307 2980", "structure_Å": "O1 0.00 0.00 2.07; C2 0.61 1.11 2.00; H3 1.08 1.55 2.90; O4 -0.36 2.36 1.43; Ru(s) -0.29 -0.61 0.05; Ru(s) 1.10 1.73 0.07; Ru(s) -1.73 1.73 0.02; Ru(s) -0.30 4.11 0.06"}}, "run_times": ["a search for a fragment's poses with the learned potential PET-MAD (68 atoms): 210 s on 16 vCPUs (AMD EPYC).", "a search for a step's saddles with the learned potential PET-MAD (68 atoms): 956 s on 16 vCPUs (AMD EPYC).", "rev-vdW-DF2 search for a saddle and its ends in our DFT code, with the learned potential PET-MAD choosing the steps (68 atoms): 752 s on 16 vCPUs (AMD EPYC).", "rev-vdW-DF2 relaxation of a slab in our DFT code (64 atoms): 29 s on 16 vCPUs (AMD EPYC).", "rev-vdW-DF2 single point on a slab in our DFT code, with a search for lower electronic states, 3 runs (64 to 68 atoms): 16 to 310 s each on 16 vCPUs (AMD EPYC).", "r²SCAN+rVV10 single point on a slab in our DFT code, with a search for lower electronic states, 2 runs (64 to 68 atoms): 130 to 205 s each on 16 vCPUs (AMD EPYC).", "optB88-vdW single point on a slab in our DFT code, with a search for lower electronic states, 2 runs (64 to 68 atoms): 32 to 63 s each on 16 vCPUs (AMD EPYC).", "RPBE single point on a slab in our DFT code, with a search for lower electronic states, 2 runs (64 to 68 atoms): 24 to 47 s each on 16 vCPUs (AMD EPYC).", "searches for saddles and their ends with a learned potential, and not DFT (68 atoms): 17 s on one shared H100.", "rev-vdW-DF2 force constants of an adsorbate by finite differences in our DFT code (68 atoms): 312 s on 16 vCPUs (AMD EPYC)."]}